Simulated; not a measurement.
{"film": "amorphous In–Zn oxide (In:Zn = 1:3)", "atoms_in_a_cell": {"In": 18, "Zn": 54, "O": 81}, "method": "Plane-wave PAW calculations in our DFT code, on periodic amorphous cells of about 72 metal atoms, which a learned potential quenched and r²SCAN relaxed. The other methods are single points there, and the nuclei are at rest. DD-PBE0 has 1/ε∞ of exact exchange, and HISS is a double range-separated hybrid. DD-RSH-CAM has Thomas and Fermi's range here, counting the d shells, which isn't fitted to ε(q) as the published method's is. In the gaps that share is 0.252 and that range 1.29 Å⁻¹, while for ε∞ DD-PBE0's share is 1.11 over r²SCAN's ε∞ of the cell. The structures are from the one k-point (¼, ¼, ¼), and the levels and masses from a 2×2×2 mesh that includes Γ. Permittivities are by perturbation theory, with the field on a shifted 2×2×2 mesh. The middle of the smooth cutoff is at 540 eV, or 510 in the hybrids and 570 in TASK, and the ageing's trials were at 330.", "film's_making": "The film is modelled by 7 cubic, periodic and stoichiometric cells of 153 atoms, with no surface and no hydrogen of their own. A learned potential cooled each from a melt, at 30 K/ps from 1,900 to 700 K, at no pressure. Most compositions were cooled more slowly, but those like this one then tend to crystallise. 3 more of this film's cells were dropped for beginning to crystallise. r²SCAN relaxed the cells to zero pressure, though a cube keeps a shear stress of about 1 GPa, and aged them: it put a vacancy (neutral, and +2) or a proton at each O, or a hydride beside each metal atom, relaxed, undid that and relaxed again, and kept any form that was over 0.04 eV lower with no O–O or metal–metal bond. A wider search can still find lower ones. A sputtered or ALD film isn't made so, and its structure may differ.", "definitions": "The gap is from the highest filled level to the lowest empty one. The former is a localised tail state, so it isn't a Tauc gap. An edge's zero is the electrostatic potential within 0.5 Å of the O nuclei, less the free atom's, as a mean. It depends on the PAW datasets, so only changes between films in one method mean anything. Those aren't band offsets, since the zero moves with O's neighbours, as a core level does. The mass is the mean of three at the conduction band's minimum, with no carriers. The ions' part is harmonic and at fixed strain, and one soft mode can raise it greatly, so a film's is its cells' median. A metal atom is bonded to each O within 2.65 Å for In, 2.4 for Ga and 2.5 for Zn. The number of atoms that a state is spread over is the inverse of the sum of their shares' squares. Bragg strength is the mean of the three largest |⟨exp(ik·r)⟩|², and crystal-like atoms are counted by Steinhardt's q₆, each for the more ordered of the cations and the anions. A cell that passed 0.35 or 25% was dropped.", "known_errors": "In one cell of InGaZnO₄, Γ alone gave gaps within 0.05 eV (1.1%) of this mesh's in r²SCAN, TASK, HSE06, PBE0, DD-RSH-CAM and G₀W₀, and finer meshes raised r²SCAN's ε∞ by 0.4%. G₀W₀'s gap there, at Γ, was 21% wider from HSE06 than from r²SCAN. Before any ageing, eight cells of InGaZnO₄ that were three times as large had mean gaps at Γ 11 ± 4% narrower in r²SCAN and 7 ± 2% in HSE06 than eight of this size (with standard errors). So the gap isn't converged in size, probably since a larger cell holds a deeper tail state. In r²SCAN those cells were 1.3 ± 0.8% denser, and their mean bonds 0.1 to 0.2% longer. For ten cells drawn at random across the films, r²SCAN in VASP (at 600 eV, with its own PAW datasets) gave gaps at Γ 1.2 to 2.7% narrower than our DFT code's, and pressures of 0.8 to 1.1 GPa, which our DFT code's stiffnesses turn into 0.8 to 1.2% more volume. With harder datasets, at 750 eV and Γ alone, one of them had −0.6 GPa.", "lab_check": "Against measured films, r²SCAN's densities of InGaZnO₄, In₂O₃ and Ga₂O₃ were 2.3% off and the peaks of six bond lengths 0.9% (root mean squares), within our bars of 5 and 2%. Ten measured gaps, of eight compositions from In:Ga:Zn 1:0:1 to Ga₂O₃, were compared with the nearest of ours. On average HSE06's were 21% too narrow, which misses our bar of 15%, r²SCAN's 56%, TASK's 25% and those of G₀W₀ on r²SCAN 6%, while HISS's were 8% too wide, DD-PBE0's 9% and DD-RSH-CAM's 34%. A measured gap is an extrapolated onset, which leaves out the tail states that set these. HSE06's changes with composition were off by 18% of the measured changes (0.14 eV), within our bar of 50%. With no bar set, for InGaZnO₄ and Ga₂O₃ the root of DD-PBE0's ε∞ was 3 to 5% under the refractive index at 620 to 980 nm, and that ε∞ with the ions' part was 1 and 10% over the static permittivity. The masses and edges weren't checked.", "cell": 5, "structure_in_r²SCAN": {"cube's_side_Å": 12.3963, "positions_Å": ["In 1.070 1.024 4.279", "In 2.243 6.948 4.058", "In 10.077 9.860 5.644", "In 8.519 11.235 1.707", "In 8.265 5.643 9.739", "In 8.243 2.548 10.227", "In 7.093 8.187 7.186", "In 2.940 1.407 7.211", "In 6.449 3.966 3.469", "In 10.207 4.660 2.403", "In 5.190 7.282 3.289", "In 0.954 9.525 5.939", "In 3.965 8.672 6.613", "In 10.116 6.826 0.175", "In 11.586 7.072 4.188", "In 8.364 7.364 3.578", "In 3.796 4.699 1.771", "In 2.258 3.032 11.149", "Zn 5.657 6.648 11.954", "Zn 0.637 5.699 1.003", "Zn 10.330 0.802 8.604", "Zn 10.723 2.595 5.787", "Zn 10.485 4.256 8.071", "Zn 6.968 8.859 1.218", "Zn 9.829 7.244 6.832", "Zn 2.032 9.952 2.913", "Zn 12.281 10.710 9.646", "Zn 7.418 3.054 6.989", "Zn 7.612 8.607 10.386", "Zn 10.414 10.141 11.600", "Zn 12.222 11.993 7.135", "Zn 2.774 4.253 8.270", "Zn 0.627 8.707 12.271", "Zn 9.130 10.493 8.590", "Zn 0.823 4.121 6.122", "Zn 3.356 8.190 0.940", "Zn 2.683 6.113 11.314", "Zn 6.022 0.469 2.707", "Zn 12.255 2.033 1.197", "Zn 2.788 0.953 1.830", "Zn 5.874 0.907 5.565", "Zn 0.316 2.311 8.778", "Zn 6.689 10.259 4.663", "Zn 7.265 4.451 0.410", "Zn 1.492 8.587 8.950", "Zn 10.808 12.102 3.854", "Zn 10.152 0.470 11.639", "Zn 5.441 3.875 9.819", "Zn 8.447 5.142 5.519", "Zn 10.616 7.769 9.480", "Zn 5.149 11.354 0.344", "Zn 2.707 11.090 8.844", "Zn 3.712 11.664 4.654", "Zn 5.586 10.871 8.232", "Zn 8.648 0.078 6.133", "Zn 5.083 5.459 6.260", "Zn 4.250 0.692 10.168", "Zn 0.386 6.677 7.161", "Zn 2.273 10.796 11.884", "Zn 5.505 2.063 0.124", "Zn 12.229 11.541 1.375", "Zn 11.048 3.723 11.530", "Zn 10.519 8.967 2.084", "Zn 8.424 1.714 3.860", "Zn 5.083 6.557 9.027", "Zn 8.726 2.225 1.150", "Zn 0.212 5.528 9.864", "Zn 4.574 9.044 10.689", "Zn 0.700 0.638 11.025", "Zn 3.548 2.999 4.661", "Zn 0.940 3.888 3.283", "Zn 7.485 11.750 10.739", "O 4.664 0.698 1.312", "O 3.367 8.472 2.855", "O 6.864 5.977 3.130", "O 8.011 0.729 2.173", "O 2.562 4.519 0.157", "O 5.926 9.829 6.544", "O 9.001 0.659 10.002", "O 2.258 2.347 8.931", "O 2.339 11.908 3.272", "O 10.437 2.106 0.219", "O 11.837 11.002 5.319", "O 9.029 9.037 7.294", "O 9.835 5.738 4.166", "O 6.597 4.365 5.710", "O 12.377 2.963 4.792", "O 1.244 10.254 1.106", "O 11.149 8.729 0.244", "O 11.507 8.055 6.225", "O 1.784 7.250 0.215", "O 1.992 7.948 7.152", "O 7.309 10.354 9.342", "O 1.193 0.681 6.311", "O 0.174 2.648 10.727", "O 4.208 12.389 8.286", "O 9.105 5.036 0.613", "O 10.096 8.580 3.937", "O 11.395 6.568 2.046", "O 9.891 1.080 4.874", "O 7.026 7.239 9.082", "O 4.403 4.432 3.762", "O 11.745 11.778 11.858", "O 5.757 12.364 11.169", "O 2.950 10.159 5.586", "O 0.056 4.790 7.830", "O 4.670 6.649 1.254", "O 2.050 4.924 9.935", "O 10.561 9.763 9.713", "O 0.856 8.583 3.997", "O 8.905 11.278 12.035", "O 12.048 3.861 1.808", "O 9.813 6.145 8.350", "O 7.429 2.479 12.098", "O 11.114 2.326 7.744", "O 6.492 1.961 4.008", "O 2.673 3.543 6.404", "O 9.715 4.001 10.052", "O 6.585 5.182 11.079", "O 7.237 1.123 6.865", "O 5.591 11.768 4.276", "O 12.160 0.210 9.161", "O 3.959 1.215 5.436", "O 1.912 5.465 2.639", "O 0.027 7.306 9.096", "O 8.606 3.366 2.803", "O 8.513 10.994 4.827", "O 6.560 10.721 1.520", "O 9.277 3.738 6.499", "O 12.129 0.649 2.666", "O 7.180 3.649 8.870", "O 10.474 10.935 2.282", "O 10.026 11.712 7.350", "O 1.020 10.466 7.920", "O 1.578 1.478 0.351", "O 4.097 9.631 8.880", "O 4.409 2.572 10.881", "O 11.773 5.558 11.682", "O 4.069 6.920 5.043", "O 9.169 7.387 10.774", "O 0.698 5.933 5.199", "O 2.294 2.399 3.204", "O 6.333 8.497 11.811", "O 6.691 8.715 3.457", "O 2.485 12.169 10.546", "O 4.200 7.092 10.629", "O 1.229 9.587 10.592", "O 3.916 9.852 12.338", "O 5.244 7.184 7.219", "O 4.632 4.785 8.287", "O 8.742 8.077 1.523", "O 8.153 7.056 5.760", "O 5.688 3.731 1.347"], "greatest_shear_stress_from_being_held_cubic_GPa": 0.8}, "network_in_r²SCAN": {"percent_of_atoms_by_their_number_of_bonds": {"In": {"4": 11, "5": 39, "6": 50}, "Zn": {"4": 91, "5": 7, "6": 2}, "O": {"3": 11, "4": 84, "5": 5}}, "bonds'_quartiles_Å": {"In–O": [2.098, 2.145, 2.22], "Zn–O": [1.952, 1.99, 2.047]}, "percent_of_linked_polyhedra_that_share": {"a corner": 82, "an edge": 18, "a face": 0}, "radius_of_a_cell's_widest_void_to_the_nuclei_Å": 2.5, "Bragg_strength": 0.17, "percent_of_crystal-like_atoms": 2, "mean_Bader_charges_e": {"In": 1.9, "Zn": 1.29, "O": -1.28}}, "edge_states_in_HSE06": {"highest_filled": {"atoms_that_it_is_spread_over": 18, "percent_on": {"In": 1, "Zn": 21, "O": 78}}, "lowest_empty": {"atoms_that_it_is_spread_over": 143, "percent_on": {"In": 17, "Zn": 37, "O": 46}}}, "warnings_on_these_values": ["permittivities: soft_polar_mode"], "values": {"gap, in eV": {"r²SCAN": 1.01, "TASK": 1.89, "HSE06": 2.14, "HISS": 3.02, "DD-PBE0": 2.84, "DD-RSH-CAM": 3.71, "G₀W₀ on r²SCAN": 2.5}, "valence edge against a reference at the O atoms, in eV": {"r²SCAN": -10.1, "TASK": -10.6, "HSE06": -10.95, "HISS": -11.96, "DD-PBE0": -11.38, "DD-RSH-CAM": -12.29}, "conduction edge against a reference at the O atoms, in eV": {"r²SCAN": -9.09, "TASK": -8.71, "HSE06": -8.82, "HISS": -8.95, "DD-PBE0": -8.53, "DD-RSH-CAM": -8.57}, "electron's effective mass, in m₀": {"r²SCAN": 0.198, "TASK": 0.258, "HSE06": 0.236}, "optical permittivity ε∞": {"r²SCAN": 4.5, "DD-PBE0": 3.95}, "ions' part of the static permittivity": {"r²SCAN": 8.8}, "density, in g/cm³": {"r²SCAN": 6.01}, "mean In–O bond, in Å": {"r²SCAN": 2.173}, "mean Zn–O bond, in Å": {"r²SCAN": 2.006}, "mean number of bonds of In": {"r²SCAN": 5.39}, "mean number of bonds of Zn": {"r²SCAN": 4.11}, "mean number of bonds of O": {"r²SCAN": 3.94}}, "ageing_in_r²SCAN": {"trials": 315, "of_which_lowered_the_cell": 0, "lower_forms_taken": 0, "each_cell's_fall_in_energy_eV": [0.0], "like_trials_afterwards_at_random_sites": 24, "falls_of_over_0.04_eV_in_those": []}, "note_on_the_runs": "A run of the ageing, or of its test, holds dozens to hundreds of relaxations, of which only the longest gives the steps and atoms below. A figure in a warning there is one run's.", "run_times": ["anneals by molecular dynamics, and relaxations with a learned potential, and not DFT, 3 runs (153 atoms): 149 to 1,010 s each on one shared H100.", "r²SCAN relaxation of the atoms and the volume, in our DFT code (153 atoms): 23 s on 16 vCPUs (AMD EPYC).", "r²SCAN relaxations that age the cell, in our DFT code (154 atoms): 950 s on one H200.", "permittivities by perturbation theory, in r²SCAN and then DD-PBE0, in our DFT code (153 atoms): 143 s on one H200.", "single points in r²SCAN, TASK, HSE06, HISS, DD-PBE0, DD-RSH-CAM, with the search for lower states, in our DFT code (153 atoms): 153 s on one H200.", "G₀W₀ on r²SCAN, in our DFT code (153 atoms): 34 s on one H200.", "effective masses by perturbation theory, in r²SCAN, TASK and HSE06, in our DFT code (153 atoms): 23 s on one H200.", "r²SCAN relaxations that test the cell's ageing, in our DFT code (152 atoms): 78 s on one H200."]}